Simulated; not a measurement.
{"formula": "NaI", "space_group": "Fm-3m", "property": "a first look at the mean thermal expansion and, from orthorhombic up, each axis's", "method": {"name": "quasi-harmonic phonons in a learned potential, starting from the crystal as relaxed in r²SCAN+rVV10", "program": "the learned potential PET-MAD", "settings": {"potential": "PET-MAD"}, "run_in": "PET-MAD", "by_quantity": ["bulk modulus: PET-MAD, Reuss's bound at 300 K, on a structure that the potential relaxed and DFT didn't", "Grüneisen parameter, linear thermal expansion: PET-MAD, quasi-harmonic to first order, on a structure that the potential relaxed and DFT didn't, at 300 K", "heat capacity: PET-MAD, quasi-harmonic to first order, at constant pressure, on a structure that the potential relaxed and DFT didn't, at 300 K"], "in_general": "The potential, not DFT, relaxes the crystal, whose phonons are calculated with it pulled and pushed. Grüneisen's relation gives the expansion, at the volume of 0 K. A potential's phonons can change erratically with strain. Which axis expands most is often wrong. The potential gives the forces and stresses. Our own scripts relax the crystal and take its compliance and force constants by finite differences, phonopy interpolates those, and the scripts sum over the modes.", "caveats": ["This first-order formula was chosen here over the full quasi-harmonic one because it matched measured expansions better, and this crystal may have been among those compared."]}, "structure": {"cell": {"a": 6.397}, "sites": [["Na", "4a", 0, 0, 0], ["I", "4b", 0.5, 0.5, 0.5]], "relaxed_in": "r²SCAN+rVV10", "starting_structure": "a measured one from the Crystallography Open Database"}, "values": {"mean_linear_thermal_expansion_at_300_K_by_a_learned_potential_in_10⁻⁶/K": 39.1, "mean_linear_thermal_expansion_from_300_to_1000_K_by_a_learned_potential_in_10⁻⁶/K": null, "mean_Grüneisen_parameter_at_300_K_by_a_learned_potential": 1.7, "thermal_pressure_coefficient_at_300_K_by_a_learned_potential_in_MPa/K": 2.07, "Reuss_bulk_modulus_at_300_K_by_a_learned_potential_in_GPa": "15.8 (and 18.2 at 0 K without vibrations)", "heat_capacity_at_constant_pressure_at_300_K_by_a_learned_potential_in_J/(K·mol_of_atoms)": 25.9, "thermal_expansion_along_a_at_300_K_by_a_learned_potential_in_10⁻⁶/K": 39.1, "thermal_expansion_along_b_at_300_K_by_a_learned_potential_in_10⁻⁶/K": 39.1, "thermal_expansion_along_c_at_300_K_by_a_learned_potential_in_10⁻⁶/K": 39.1}, "notes_on_the_results": {"notes": ["Thermal expansion, quasi-harmonic to first order, in the learned potential PET-MAD, which learned r²SCAN. The potential itself relaxed the crystal, to 33.12 Å³ per atom, and every value here is for that structure, which DFT didn't relax. The phonons are on a dense mesh, with the crystal pulled and pushed a little. It leaves out electrons, spins, defects, melting and other changes of phase, and any anharmonicity beyond the modes' shift with strain.", "At 300 K the mean linear coefficient is 39.1 × 10⁻⁶/K. The mean coefficient is 33.1 at 100 K, 38.0 at 200 K and 39.5 at 400 K. By 500 K its mean length has changed by over 1.7%, beyond which this first-order theory isn't trusted. At face value, and if the crystal stays solid, it gives an average of 39.7 from 300 to 1000 K, which isn't counted as a result. The modes and the stiffness are kept as at 0 K, so a real crystal's coefficient usually rises further when hot.", "At 300 K the coefficient is the mean Grüneisen parameter, 1.70, times the heat capacity, 1.22 J/(K cm³), over three times the bulk modulus, 17.6 GPa by Reuss's bound, all at the volume that zero-point motion gives at 0 K. The first two multiply to the thermal pressure coefficient, by which the pressure rises at fixed volume: 2.07 MPa/K.", "The lower half of the modes, at 57 cm⁻¹ on average and with 92% of their kinetic energy on I, have a Grüneisen parameter of 1.17, and add 13.7 × 10⁻⁶/K to the mean coefficient. For the upper half (128 cm⁻¹, 92% on Na) those are 2.24 and 25.4.", "Zero-point motion changes the static crystal's volume by +0.87%, and warming to 300 K by a further +2.84%. That takes the bulk modulus from the static crystal's 18.2 GPa to 15.8. The heat capacity at 300 K is 24.5 J/(K·mol of atoms) at constant volume, and 25.9 at constant pressure."]}, "run_times": {"this_calculation": ["The learned potential PET-MAD, relaxation (2 atoms): 13 s on 4 vCPUs (AMD EPYC).", "The learned potential PET-MAD, relaxation, and quasi-harmonic phonons in supercells (2-atom unit cell): 28 s on 4 vCPUs (AMD EPYC).", "Together these used 2.7 vCPU-minutes."]}}